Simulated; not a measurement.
{"formula": "La3Ir3Ga", "space_group": "Cmcm", "property": "optical response and colour of a metal", "method": {"name": "r²SCAN", "program": "dft", "known_error": "In our tests on 21 metals, its reflectance near 633 nm missed the measured one by 4 percentage points in the median, but by 19 to 28 in copper, TiN and AuAl₂, and in an earlier test by 38 in VN."}, "notes": ["The spectrum is that of independent particles, without local fields or spin–orbit coupling. The free electrons' damping isn't calculated, but taken as 0.1 eV. The transitions between bands are smeared by 0.1 eV, and their lifetimes, which would smooth peaks and dips, are left out.", "A reflectance is a flat surface's at normal incidence, and the colour is that of its mirror reflection in daylight. They and ε are means over polarisations. The film is free-standing and has that mean ε, and the sunlight is AM1.5G. The sphere is far smaller than the wavelength, and a value for a range is a mean over photon energy.", "r²SCAN misplaces the f levels of La, so the transitions from or to them are unreliable.", "The lowest plasmon is taken as the first energy at which ε₁ rises through zero with an ε₂ under 2, or under 5 if that zero is sharp. The strongest peak of energy loss can lie far higher. Over 8 eV ε₁ often grazes zero, so the plasmon can be many eV wide, and another zero could have counted. Its energy hasn't been tested against measurement."], "structure": {"cell": {"a": 4.172, "b": 10.871, "c": 14.094}, "sites": [["La", "4c", 0, 0.0175, 0.25], ["La", "8f", 0, 0.2911, 0.1077], ["Ir", "4c", 0, 0.7378, 0.25], ["Ir", "8f", 0, 0.4239, 0.5866], ["Ga", "4a", 0, 0, 0]], "relaxed_in": "r²SCAN", "starting_structure": "a calculated one from the Alexandria database"}, "values": {"unscreened_plasma_energy_of_free_electrons_eV": 2.77, "least_unscreened_plasma_energy_over_polarisations_eV": 1.77, "polarisation_of_plasmon_and_onset": "along a", "lowest_plasmon_eV": 12.25, "interband_onset_eV": null, "reflectance_percent": {"450 nm": 49, "550 nm": 49, "633 nm": 51, "650 nm": 52}, "permittivity_at_633_nm": {"ε1": 0.51, "ε2": 17}, "interband_ε2": {"0.5 eV": 91, "0.75 eV": 60, "1 eV": 39, "1.25 eV": 27, "1.5 eV": 24, "2 eV": 16, "3 eV": 16, "5 eV": 8.6}, "colour_CIELAB": {"L*": 75, "a*": 1, "b*": 0, "C*": 1}, "sunlight_absorbed_by_an_opaque_piece_percent": 43, "daylight_through_a_10_nm_film_percent": 26, "width_of_hyperbolic_range_eV": 0.0, "absorption_of_a_small_sphere_in_water_um2_per_um3": {"400 to 700 nm": 14, "700 to 1350 nm": 5.2}, "mean_interband_ε2_from_800_to_2500_nm": 44}, "ground_state": {"method": "r²SCAN", "program": "dft", "energy_above_hull_meV_per_atom": 40, "magnetic_order": "none"}, "notes_on_the_results": {"notes": ["The free electrons' plasma energy is 2.77 eV (3.7 along a, 2.5 along b and 1.8 along c). The plasmon is given for light polarised along a, where the crystal conducts best. That polarisation's ε₁ first rises through zero at 2.12 eV, but with an ε₂ of 14 that is too damped to count as a plasmon. The lowest zero that is sharp, or has little loss, is the plasmon at 12.25 eV.", "For light polarised along a, the ε₂ of the transitions between bands is already over 1 at 0.3 eV, the lowest energy that is looked at, so no onset is given. A clear window, in which it stays under 1 just above the plasmon, is looked for only where the plasmon lies under 5 eV.", "At 633 nm, by axis, ε is −3.0 + 14i along a, 4.9 + 17i along b and −0.37 + 19i along c. Depending on the polarisation, it reflects 53% along a, 47% along b and 53% along c, a contrast of 6 points.", "The absorption of a small sphere of it in water has no strong, clear peak between 0.5 and 5 eV, but rises to 61 μm² per μm³ by 5 eV. The sphere's plasmon needs ε₁ near −3.5 and a small ε₂.", "From 2.50 eV to 3.66 eV, ε₁ is negative for one polarisation and positive for another, and that is the widest of several such stretches. But to count as hyperbolic it has to be larger in size than ε₂ in both, and no such range is 0.05 eV wide. Within that stretch it comes nearest at 2.76 eV, where ε is −1.7 + 15i along a, 6.1 + 16i along b and 0.07 + 16i along c."]}, "run_times": {"this_property": ["r²SCAN single point with independent-particle optics (14 atoms, 192 k-points, 292 bands, k·p interpolation between the k-points): 12 min on 4 vCPUs (Intel Xeon)."]}}